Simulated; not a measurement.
{"formula": "Mn2Pt9Zn", "space_group": "P4/mmm", "property": "orbital make-up of the electronic states", "method": {"name": "r²SCAN, with Löwdin's projections of the states", "program": "our DFT code", "known_error": "In our tests on 61 crystals, our DFT code and VASP agreed within 0.05 eV on a centre and 1 point on a share nine times in ten, but another choice of orbitals often changes a share by 10 to 60% of itself, and typically moves a centre by 0.1 eV, or by 0.3 for an early metal's d and 0.7 for a metal's p."}, "notes": ["Our DFT code projects the states on free atoms' orbitals, made orthogonal by Löwdin's method, and our own script averages over energy, so counts and shares are approximate.", "A shell's centre is the mean energy of the middle 80% of its filled states, over all its element's atoms, and its marks are the means around their 10% and 90% points. Its count includes its share of the bonds, so a formally empty shell has one too.", "In our tests against measurement (in arXiv:1505.05245 and arXiv:2007.11150), r²SCAN put the d states of Zn and Cd 1.6 to 3.2 eV too high.", "Energies are from the Fermi level, and states are counted down to −12 eV, or −17 for Zn 3d. A shell may have gaps between its marks, so its centre is a mean and needn't be a level. Weight in a distant band can pull a mark far out, and the centre too.", "Densities of states are of both spins, and are converged to about 5%, except beside narrow peaks and in dips. Those at the Fermi level are averaged over about 0.1 eV, so beside a steep edge they take in its tail.", "The rest of the states lies in shells that aren't named, such as most elements' outer s, or in no orbital, as between the atoms. Most metals' empty p shells aren't projected on, so their neighbours' counts and shares take in part of that weight.", "These states are calculated without spin–orbit coupling, which would split Pt 5d.", "The remaining notes are on the crystal's structure and ground state.", "r²SCAN can give a metal moments that are too large, or that the real one lacks, and can choose the wrong order."], "values": {"filled_shells": {"Mn 3d": {"electrons_per_atom": 5.5, "centre_eV": -2.88, "lower_mark_eV": -5.2, "upper_mark_eV": -0.9}, "Pt 5d": {"electrons_per_atom": 9.0, "centre_eV": -3.44, "lower_mark_eV": -6.0, "upper_mark_eV": -1.0}, "Zn 3d": {"electrons_per_atom": 10.0, "centre_eV": -7.16, "lower_mark_eV": -7.5, "upper_mark_eV": -5.8}}, "states_at_the_fermi_level_per_eV_per_atom": 0.77, "mean_states_per_eV_per_atom_in_ranges_from_the_fermi_level": {"−1.5 to 0 eV": 1.02, "−0.3 to 0 eV": 0.67, "0 to 0.3 eV": 0.73, "0 to 1.5 eV": 0.35}, "shares_at_the_fermi_level_percent": {"Pt 5d": 79, "Mn 3d": 6, "the rest": 15}, "states_at_the_fermi_level_per_eV_per_atom_of_its_element": {"Mn 3d": 0.27, "Pt 5d": 0.81, "Zn 3d": 0.011}}, "structure": {"cell": {"a": 3.908, "c": 11.688}, "sites": [["Mn", "2g", 0, 0, 0.3319], ["Pt", "1c", 0.5, 0.5, 0], ["Pt", "2e", 0, 0.5, 0.5], ["Pt", "2h", 0.5, 0.5, 0.3327], ["Pt", "4i", 0, 0.5, 0.1659], ["Zn", "1a", 0, 0, 0]], "relaxed_in": "r²SCAN", "starting_structure": "a calculated one from the Alexandria database"}, "ground_state": {"method": "r²SCAN", "program": "our DFT code", "energy_above_hull_meV_per_atom": 0, "magnetic_order": "ferromagnetic"}, "notes_on_the_results": {"notes": ["Within 1.5 eV of the Fermi level the density of states, per eV and atom and averaged over about 0.1 eV, is highest (1.38) at the lower end of that range. Within 1.5 eV of the Fermi level it is lowest (0.11) at +1.30 eV."]}, "run_times": {"this_property": ["Our DFT code, r²SCAN single point with density of states (12 atoms, 243 k-points, 1,734-point k-mesh for the density of states, spin-polarised): 55 s on 16 vCPUs (AMD EPYC)."]}}